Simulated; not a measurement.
{"formula": "Sc3Fe8Zn", "space_group": "R3m", "property": "magnetocrystalline anisotropy and orbital moments", "method": {"name": "r²SCAN with spin–orbit coupling, in the projected form, by second variation, summed by tetrahedra, without the spins' canting", "program": "dft", "known_error": "On 20 ferromagnetic metals in our tests, given their measured structures and orders, it had the measured easy direction for 16 and the anisotropy constant within a factor of two for 10, but another order can reverse its sign. r²SCAN has no unique form for spins that can tilt. On 60 random magnets with small cells, in the DFT code but with smearing, older PAW data and coarser k-meshes, the spin–orbit part in its multicollinear form, which we trust less, differed from the projected form's by a median of 21%, and had the other sign for 6."}, "notes": ["The anisotropy is for 0 K, and includes the dipolar energy. We haven't tested the orbital moments against measurements.", "An element's sites are numbered as they come in the structure.", "The remaining notes are on the crystal's structure and ground state.", "r²SCAN puts the magnetic metals Cr, Fe and Co too low in energy beside many of their compounds, so one that has been made can seem unstable, most of all where that element is among its competing phases.", "r²SCAN can give a metal moments that are too large, or that the real one lacks, and can choose the wrong order."], "structure": {"cell": {"a": 4.944, "c": 24.176}, "sites": [["Sc", "3a", 0, 0, 0], ["Sc", "3a", 0, 0, 0.1268], ["Sc", "3a", 0, 0, 0.505], ["Fe", "3a", 0, 0, 0.3152], ["Fe", "3a", 0, 0, 0.8144], ["Fe", "9b", 0.166, 0.834, 0.3973], ["Fe", "9b", 0.1663, 0.8337, 0.8987], ["Zn", "3a", 0, 0, 0.628]], "relaxed_in": "r²SCAN", "starting_structure": "a calculated one from the Alexandria database"}, "values": {"anisotropy_constant_MJ_per_m3": -0.054, "anisotropy_energy_meV_per_magnetic_atom": -0.0071, "easy_plane_at_right_angles_to": "c", "direction_is_clear_of_the_k_point_error": true, "field_that_turns_it_out_of_the_plane_T": 0.12, "spin_magnetisation_T": 1.09, "orbital_moments_μB": {"spins along c": {"Sc1": -0.004, "Sc2": -0.004, "Sc3": -0.001, "Fe1": 0.043, "Fe2": 0.036, "Fe3": 0.044, "Fe4": 0.042, "Zn": -0.003}, "spins along a": {"Sc1": -0.001, "Sc2": -0.003, "Sc3": -0.003, "Fe1": 0.044, "Fe2": 0.045, "Fe3": 0.04, "Fe4": 0.044, "Zn": -0.003}}}, "ground_state": {"method": "r²SCAN", "program": "dft", "energy_above_hull_meV_per_atom": 58, "magnetic_order": "ferrimagnetic"}, "notes_on_the_results": {"notes": ["Spin–orbit coupling is added to the collinear state by second variation. In r²SCAN the spin moments within atomic spheres are Sc1 −0.54, Sc2 −0.69, Sc3 −0.60, Fe1 2.52, Fe2 2.53, Fe3 2.52, Fe4 2.57, Zn −0.14 μB. The magnetic atoms are taken to be those of Fe1, Fe2, Fe3 and Fe4.", "The spins lie in the plane at right angles to c. Along c they cost 0.0071 meV per magnetic atom more, so K = −0.054 MJ/m³, to within about 0.011 from the k-points and how they are summed.", "In meV per magnetic atom, the energy along a less that along c is made of −0.0062 from spin–orbit coupling in second variation with smearing, −0.0001 from removing the smearing and −0.0008 from the dipolar fields between the atoms (without a sample's shape). Half the change in each element's spin–orbit energy is Sc −0.0006, Fe −0.0068, Zn +0.0012. That splits what two elements cause together equally between them, and would add up to the first part if second order were exact.", "Orbital moments are means over a site's atoms, projected on orthogonalised (Löwdin) atomic orbitals, in second variation, and positive where parallel to the atom's spin.", "As a magnet it has no easy axis, and so no magnetic hardness.", "The dipolar part is summed over the spin density of the run without spin–orbit coupling. It leaves out each atom's field on itself, taking an atom to be all the points that lie nearest to it.", "In its projected form, r²SCAN sees the spin density only along the direction that is being tested, so a tilt of the spins away from that direction has no exchange field. Symmetry lets the spins cant when they lie along some of these directions. The projected form leaves out the energy of that canting, which can exceed the whole anisotropy, and reverse its sign.", "The finest k-mesh has 2,048 points. The directions' energies are summed on it by tetrahedra, which have no smearing but converge more slowly with the k-mesh. The density, the spin and orbital moments and the elements' shares have a Gaussian smearing of 0.1 eV. The PAW data and the cutoff, of 561 eV, are the defaults of the DFT code."]}, "run_times": {"this_property": ["r²SCAN single point (12 atoms, 256 k-points, spin-polarised): 57 s on 4 vCPUs (Intel Xeon).", "NumPy and SciPy, dipolar sum over the spin density: 10 s on 4 vCPUs (Intel Xeon).", "r²SCAN single point with force-theorem magnetic anisotropy, continued from the converged state (12 atoms, 256 k-points, 2,048-point k-mesh for the non-self-consistent bands, spin-polarised): 8.1 min on 4 vCPUs (Intel Xeon).", "Together these used 37 vCPU-minutes."]}}